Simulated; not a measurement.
{"formula": "Mn6Ga2CN", "space_group": "Fm-3m", "property": "plasma frequency and Fermi velocity", "method": {"name": "r²SCAN", "program": "The DFT code and BoltzTraP2 26.3.1", "known_error": "In our tests on 28 metals, its plasma frequencies missed the measured ones by 13% in the median and were mostly too high, most of all in the magnets Fe and FeSn, at 1.7 and 2.6 times the measured."}, "notes": ["BoltzTraP2 interpolated the bands from 540 irreducible k-points. The sums over the Fermi surface are at 300 K, without spin–orbit coupling, averaged over magnetic domains. The plasma frequency is Drude's, unscreened. All electrons are taken to have one mean free path λ, which isn't calculated. Correlations that make electrons heavier are left out.", "These are the figures of the magnetic order that is given, and can change much with that order.", "The remaining notes are on the crystal's structure and ground state.", "r²SCAN can give a metal moments that are too large, or that the real one lacks, and can choose the wrong order."], "caution": "The crystal's structure or ground state is in some doubt; see the notes after the results.", "structure": {"cell": {"a": 7.911}, "sites": [["Mn", "24e", 0.2487, 0, 0], ["Ga", "8c", 0.25, 0.25, 0.25], ["C", "4a", 0, 0, 0], ["N", "4b", 0.5, 0.5, 0.5]], "relaxed_in": "r²SCAN", "starting_structure": "a calculated one from the Alexandria database"}, "values": {"plasma_frequency_eV": 1.69, "rms_fermi_velocity_1e5_m_per_s": 2.16, "resistivity_times_mean_free_path_1e-16_ohm_m2": 42.0}, "ground_state": {"method": "r²SCAN", "program": "dft", "energy_above_hull_meV_per_atom": 0, "magnetic_order": "antiferromagnetic"}, "notes_on_the_results": {"notes": ["On their own k-mesh, these sums have 0.29 states per eV and atom at the Fermi level.", "The remaining notes are on the crystal's structure and ground state.", "In its magnetic order, a distortion strains the crystal by up to 0.8%, which is averaged out in the structure that is given."]}, "run_times": {"this_property": ["r²SCAN single point with band energies, 8 runs (20 atoms, 392 k-points, spin-polarised): from 19 s (bands at 40 k-points) to 80 s (bands at 320 k-points) on 16 vCPUs (AMD EPYC), summing to 7.0 min.", "BoltzTraP2, band interpolation and Boltzmann transport, 4 runs (20 atoms, 14 bands): from 3 s (40 irreducible k-points) to 6 s (100 irreducible k-points) on 4 vCPUs (AMD EPYC), summing to 18 s.", "Together these used 1.9 vCPU-hours."]}}